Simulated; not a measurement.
{"formula": "Ce2Ir5B4", "space_group": "Fmmm", "property": "plasma frequency and Fermi velocity", "method": {"name": "r²SCAN", "program": "The DFT code and BoltzTraP2 26.3.1", "known_error": "In our tests on 28 metals, its plasma frequencies missed the measured ones by 13% in the median and were mostly too high, most of all in the magnets Fe and FeSn, at 1.7 and 2.6 times the measured."}, "notes": ["BoltzTraP2 interpolated the bands from 1555 irreducible k-points. The sums over the Fermi surface are at 300 K, without spin–orbit coupling. The plasma frequency is Drude's, unscreened. All electrons are taken to have one mean free path λ, which isn't calculated. Correlations that make electrons heavier are left out.", "These are the figures of the magnetic order that is given, and can change much with that order.", "Where Ce's 4f states lie at the Fermi level, their correlation can make the real velocity and plasma frequency far lower.", "The remaining notes are on the crystal's structure and ground state.", "r²SCAN leaves the 4f electron of trivalent Ce at the Fermi level, which can make an insulator a metal. A partly filled 4f shell has several states in r²SCAN, and a calculation can end in one that is up to 0.1 eV per atom above the lowest.", "r²SCAN can give a metal moments that are too large, or that the real one lacks, and can choose the wrong order."], "structure": {"cell": {"a": 5.523, "b": 9.952, "c": 11.325}, "sites": [["Ce", "8i", 0, 0, 0.3614], ["Ir", "4a", 0, 0, 0], ["Ir", "8e", 0.25, 0.25, 0], ["Ir", "8f", 0.25, 0.25, 0.25], ["B", "16m", 0, 0.1586, 0.1317]], "relaxed_in": "r²SCAN", "starting_structure": "a calculated one from the Alexandria database"}, "values": {"plasma_frequency_eV": 2.23, "rms_fermi_velocity_1e5_m_per_s": 2.27, "resistivity_times_mean_free_path_1e-16_ohm_m2": 27.7, "lowest_plasma_frequency_eV": 1.51, "highest_plasma_frequency_eV": 3.01, "resistivity_times_mean_free_path_along_best_axis_1e-16_ohm_m2": 18.7, "resistivity_times_mean_free_path_along_worst_axis_1e-16_ohm_m2": 38.7, "spin_polarisation_of_current_percent": -44}, "ground_state": {"method": "r²SCAN", "program": "dft", "energy_above_hull_meV_per_atom": 0, "magnetic_order": "ferromagnetic"}, "notes_on_the_results": {"notes": ["The plasma frequency is 3.01 eV along b, 1.90 along a and 1.51 along c, with a root mean square of 2.23.", "The resistivity times λ is 18.7 × 10⁻¹⁶ Ω m² along b, 34.8 along a and 38.7 along c, with a harmonic mean of 27.7.", "The mean plasma frequency is 1.19 eV for the majority spin and 1.89 eV for the minority spin, which add in squares. In these sums the two spins have 0.39 and 0.13 states per eV and atom, with root-mean-square velocities of 1.39 and 3.79 × 10⁵ m/s. With one relaxation time, the current's spin polarisation is 44%, in favour of the minority spin."]}, "run_times": {"this_property": ["r²SCAN single point with band energies, 9 runs (11 atoms, 768 k-points, spin-polarised): from 19 s (bands at 99 k-points) to 74 s (bands at 518 k-points) on 16 vCPUs, summing to 7.1 min.", "BoltzTraP2, band interpolation and Boltzmann transport, 4 runs (11 atoms, 13 bands): from 7 s (99 irreducible k-points) to 16 s (1,555 irreducible k-points) on 4 vCPUs (Intel Xeon), summing to 37 s.", "Together these used 1.9 vCPU-hours."]}}